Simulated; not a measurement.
{"formula": "Na3Np2SbTe6", "space_group": "C2/m", "property": "refractive index and optical absorption", "method": {"name": "r²SCAN+rVV10 by independent particles, moved to HSE06's gap, without excitons, local fields, phonons or spin–orbit coupling", "program": "dft", "known_error": "We have no test on magnets, and in our tests on 54 other crystals with direct gaps over 1.2 eV, it missed the refractive index measured below the gap by 3% on average."}, "notes": ["Spin–orbit coupling, which is left out, splits a partly filled f shell, and may change the gap and this spectrum markedly.", "The onsets share the error of HSE06's gap. We have no test on such magnets, and in our tests on four magnetic dioxides of actinides HSE06 missed the measured gap by 0.3 eV on average.", "The remaining notes are on the crystal's structure and ground state.", "A partly filled 5f shell has several states in r²SCAN, and a calculation can end in one that is up to 0.1 eV per atom above the lowest, with another gap and another ranking of the magnetic orders.", "The ground state's moments on neptunium are the spins alone, without the orbital moments that spin–orbit coupling brings. The real moments on neptunium, and their order, may be quite different, or they may vanish.", "With moments on an open 5f shell, the gap in r²SCAN+rVV10 was typically one to two thirds of HSE06's in our tests, both without spin–orbit coupling, which may narrow them.", "With spin–orbit coupling a gap in r²SCAN+rVV10 is usually too narrow, so it needn't be nearer the real one than the gap without.", "r²SCAN+rVV10 can choose the wrong magnetic order, or give one to a crystal that really has none."], "caution": "Some of these results are doubtful; see the notes after them.", "structure": {"cell": {"a": 7.772, "b": 13.514, "c": 7.828, "beta": 109.44}, "sites": [["Na", "2a", 0, 0, 0], ["Na", "4g", 0, 0.3345, 0], ["Np", "4h", 0, 0.1662, 0.5], ["Sb", "2d", 0, 0.5, 0.5], ["Te", "4i", 0.2534, 0, 0.7377], ["Te", "8j", 0.242, 0.3373, 0.7389]], "relaxed_in": "r²SCAN+rVV10", "starting_structure": "a calculated one from the Alexandria database"}, "values": {"refractive_index_at_long_wavelengths": 2.95, "electronic_permittivity": 8.74, "refractive_index_at_589_nm": 3.8, "refractive_index_at_589_nm_by_polarisation": {"perpendicular to the ab plane": 3.22, "at 31° from a": 3.68, "at 31° from b": 4.48}, "birefringence_at_long_wavelengths": 0.354, "birefringence_at_589_nm": 1.261, "abbe_number": null, "onset_of_direct_absorption_at_1_per_μm_eV": 1.98, "onset_above_band_gap_eV": 0.05, "onset_of_direct_absorption_at_10_per_μm_eV": 2.13, "direct_absorption_at_589_nm_per_μm": 9.3, "efficiency_of_an_ideal_solar_cell_0.5_μm_thick_by_direct_absorption_percent": 22.8}, "ground_state": {"method": "r²SCAN+rVV10", "program": "dft", "energy_above_hull_meV_per_atom": 7, "magnetic_order": "antiferromagnetic", "kind_of_order_is_decided_in_this_method": false}, "notes_on_the_results": {"notes": ["Every transition is moved up by 0.55 eV, which makes the least direct gap 1.94 eV, as in HSE06. That is also its band gap.", "The transition across r²SCAN+rVV10's least direct gap is forbidden or nearly so: its Kane energy 2|p|²/m is under 0.01 eV. The first transition at that point whose mean Kane energy is 1 eV or more lies 0.95 eV higher.", "Some polarisation reaches 1 per μm at 1.97 eV, and at 2.10 eV all of them do, a spread of 0.13 eV. The first polarisation lies at 39° from b and the last nearly perpendicular to the ab plane, 84° apart.", "Up to 9 eV, the mean ε₂, smoothed by 0.1 eV, has peaks of 5.9 at 2.6 eV, 16 at 3.5 eV and 7.1 at 6.1 eV.", "Light of 589 nm lies above the direct gap, so the index there is the real part of a complex one, which we haven't tested and which can change fast with the wavelength. The mean index rises by 0.2020 from 656 to 486 nm, for an Abbe number of 13.8, which doesn't count, since the crystal absorbs at or near those wavelengths.", "The mean indices, the absorption, its onsets and the efficiency are from n and k averaged over the three principal polarisations, whose permittivities are the eigenvalues of the complex tensor. The electronic permittivity is the mean of those eigenvalues in the static limit, and so needn't be the mean index squared. At 589 nm the three polarisations have indices of 3.23, 3.68 and 4.48, and coefficients 4πk/λ of 1.2, 6.4 and 20 per μm. The onsets that are given for single polarisations are for linear ones, which needn't be these. Where the polarisations differ much, a real film or powder can be far from their mean, depending on its grains' size and orientation.", "Sunlight (AM1.5G) offers 16.1 mA/cm² above the band gap of 1.94 eV, of which a film 500 nm thick on a mirror, with no reflection at its front, absorbs 15.2. With only the radiative loss of a perfect absorber with that gap, a film's efficiency would be 22.8%.", "In a magnet one shift for all transitions is crude, and those within an ion's own shell, which colour many such crystals, are missing. Its magnetic order, with its orbitals, has less symmetry than the given structure, and so adds to any difference between polarisations. Domains, or warmth, would average that part out. With Np, spin–orbit coupling could lower the edge by anything from almost nothing to about 1.2 eV, and no value from this spectrum is corrected for that. If p, d or f levels of Np, Sb and Te form a band edge, spin–orbit coupling mixes them, which can brighten a weak or forbidden transition, though not one that parity forbids, and can shrink the spread between polarisations. r²SCAN+rVV10 misplaces the f levels of Np, so the transitions from or to them are unreliable.", "The remaining notes are on the crystal's structure and ground state.", "In its magnetic order, a distortion strains the crystal by up to 0.4% and shifts atoms by up to 0.01 Å, which is averaged out in the structure that is given.", "The ground state's band edges weren't searched for again with spin–orbit coupling, so its gap with that may be too wide.", "Its orders lie further apart than couplings of spins could put them, mostly by their fillings of the 5f orbitals, so the order is in doubt."]}, "run_times": {"this_property": ["HSE06 single point with band energies, with its SCF unconverged, 2 runs (24 atoms, 12 k-points, bands at 7 k-points, spin-polarised): 3.8 to 9.7 min each on 32 vCPUs (Intel Xeon).", "PBEsol+U single point, 2 runs (24 atoms, 4 k-points, spin-polarised): 33 s to 10 min each on 4 vCPUs (Intel Xeon).", "PBEsol+U search for the lowest filling of the orbitals (24 atoms, 4 k-points, spin-polarised, light settings): 11 min on 4 vCPUs (Intel Xeon).", "HSE06 single point with band energies (24 atoms, 12 k-points, bands at 7 k-points, spin-polarised): 47 min on 32 vCPUs (Intel Xeon).", "r²SCAN+rVV10 single point with independent-particle optics, 2 runs (24 atoms, 64 k-points, spin-polarised): 28 min (1 k-point for the optics, 87 empty bands) and 72 min (182 empty bands, k·p interpolation between the k-points) on 32 vCPUs (Intel Xeon).", "Together these used 87 vCPU-hours."]}}